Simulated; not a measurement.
{"formula": "Na5SbS4Cl2", "space_group": "Amm2", "property": "spin–orbit splittings at the band edges", "method": {"name": "r²SCAN with spin–orbit coupling", "program": "dft", "known_error": "In our tests on 11 semiconductors with no atom heavier than tellurium, r²SCAN's split-off energies were typically 5% under the measured ones (in Carrier and Wei, arXiv:cond-mat/0403409), while its gaps are usually too narrow, and its spin splittings have had only one test against measurement (Sakano et al., arXiv:1205.3005)."}, "notes": ["The bands, and so the gap, were made self-consistent with spin–orbit coupling, with no atom moved.", "Coordinates of k are in the reciprocal axes of the conventional cell.", "The remaining notes are on the crystal's structure and ground state.", "The gap in r²SCAN+rVV10 is typically 20 to 30% too narrow, by our tests."], "values": {"r²SCAN_gap_without_the_coupling_eV": 2.64, "r²SCAN_gap_with_the_coupling_eV": 2.64, "valence_top_at": "zone-boundary point k = (0.5, 1, 0)", "conduction_bottom_at": "Γ", "valence_spin_splitting_meV": 0, "valence_spin_splitting_coefficient_α_eV_Å": "under 0.05", "conduction_spin_splitting_meV": 0, "conduction_spin_splitting_coefficient_α_eV_Å": "under 0.05"}, "structure": {"cell": {"a": 8.067, "b": 11.135, "c": 6.727}, "sites": [["Na", "2a", 0, 0, 0], ["Na", "8f", 0.2502, 0.1954, 0.4829], ["Sb", "2b", 0.5, 0, 0.9597], ["S", "4c", 0.2658, 0, 0.7547], ["S", "4e", 0.5, 0.1687, 0.1686], ["Cl", "4d", 0, 0.1937, 0.2184]], "relaxed_in": "r²SCAN+rVV10", "starting_structure": "a calculated one, made by putting other elements into a structure from the Materials Project or the Crystallography Open Database and relaxing it with the learned potential PET-OMat"}, "ground_state": {"method": "r²SCAN+rVV10", "program": "dft", "energy_above_hull_meV_per_atom": 33, "magnetic_order": "none"}, "notes_on_the_results": {"notes": ["Without the coupling, neither edge is a threefold level that lies clear of the other bands, so no split-off energy is given.", "Spins at the valence edge: the band's two branches lie within 1 meV of each other. Near the zone-boundary point k = (0.5, 1, 0) they have no splitting that is linear in k, or one with a coefficient under 0.05 eV Å. The fit gives about 0.015, which is too small to be resolved here.", "Spins at the conduction edge: the band's two branches lie within 1 meV of each other. Near Γ they have no splitting that is linear in k, or one with a coefficient under 0.05 eV Å. The fit gives about 0.009, which is too small to be resolved here."]}, "run_times": {"this_property": ["r²SCAN single point, 2 runs (12 atoms): 13 s (36 k-points) and 23 s (144 k-points) on 4 vCPUs (Intel Xeon).", "r²SCAN single point with band energies, 2 runs (12 atoms, 36 k-points): 25 s (bands at 32 k-points) and 37 s (bands at 57 k-points) on 4 vCPUs (Intel Xeon).", "r²SCAN+SOC single point with band energies (12 atoms, 36 k-points, with a search for the band edges over many further k-points): 40 s on 16 vCPUs (Intel Xeon).", "Together these used 17 vCPU-minutes."]}}